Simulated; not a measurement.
{"formula": "K3CuTe2", "space_group": "R-3c", "property": "spin–orbit splittings at the band edges", "method": {"name": "r²SCAN with spin–orbit coupling", "program": "dft", "known_error": "In our tests on 11 semiconductors with no atom heavier than tellurium, r²SCAN's split-off energies were typically 5% under the measured ones (in Carrier and Wei, arXiv:cond-mat/0403409), while its gaps are usually too narrow, and its spin splittings have had only one test against measurement (Sakano et al., arXiv:1205.3005)."}, "notes": ["The bands, and so the gap, were made self-consistent with spin–orbit coupling, with no atom moved.", "The crystal has an inversion, which with time reversal keeps every level twofold, so no band's spins are split.", "Coordinates of k are in the reciprocal axes of the conventional cell.", "The remaining notes are on the crystal's structure and ground state.", "r²SCAN+rVV10 puts Cu's and Ag's filled d levels too high, so such a compound's gap is typically 0.6 to 1.1 eV too narrow, and can close.", "With spin–orbit coupling a gap in r²SCAN+rVV10 is usually too narrow, so it needn't be nearer the real one than the gap without."], "structure": {"cell": {"a": 9.38, "c": 18.767}, "sites": [["K", "18e", 0.2879, 0, 0.25], ["Cu", "6b", 0, 0, 0], ["Te", "12c", 0, 0, 0.1289]], "relaxed_in": "r²SCAN+rVV10", "starting_structure": "a calculated one, made by putting other elements into a structure from the Materials Project or the Crystallography Open Database and relaxing it with the learned potential PET-OMat"}, "values": {"r²SCAN_gap_without_the_coupling_eV": 2.41, "r²SCAN_gap_with_the_coupling_eV": 2.29, "valence_top_at": "near k = (0, 0, 1.25)", "conduction_bottom_at": "Γ", "valence_spin_splitting_meV": 0, "valence_spin_splitting_coefficient_α_eV_Å": 0, "conduction_spin_splitting_meV": 0, "conduction_spin_splitting_coefficient_α_eV_Å": 0}, "ground_state": {"method": "r²SCAN+rVV10", "program": "dft", "energy_above_hull_meV_per_atom": 58, "magnetic_order": "none"}, "notes_on_the_results": {"notes": ["Without the coupling, the valence edge at the zone-boundary point k = (0, 0.5, 1) has three levels within 159 meV. With it, the second pair of levels there lies 141 meV lower than the first, and the third 361 meV lower. The closest fit to one threefold level has a split-off energy of 268 meV. That doesn't count as a value, since without the coupling another level lies only 160 meV beyond them, and may be among those pairs.", "Without the coupling, the conduction edge isn't a threefold level that lies clear of the other bands, so it gets no split-off energy."]}, "run_times": {"this_property": ["r²SCAN single point, 2 runs (12 atoms): 4 s (3×3×3 k-mesh) and 7 s (80 k-points) on 4 vCPUs (AMD EPYC).", "r²SCAN single point with band energies, 2 runs (12 atoms, 3×3×3 k-mesh): 7 s (bands at 19 k-points) and 11 s (bands at 35 k-points) on 4 vCPUs (AMD EPYC).", "r²SCAN+SOC single point with band energies (12 atoms, 3×3×3 k-mesh, with a search for the band edges over many further k-points): 15 s on 16 vCPUs (Intel Xeon).", "Together these used 5.9 vCPU-minutes."]}}